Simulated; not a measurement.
{"formula": "C8H12NNaO10", "space_group": "P-1", "property": "refractive index and optical absorption", "method": {"name": "r²SCAN+rVV10 by independent particles, moved to HSE06's gap, without excitons, local fields, phonons or spin–orbit coupling", "program": "dft", "known_error": "In our tests on 54 crystals with direct gaps over 1.2 eV, it missed the refractive index measured below the gap by 3% on average, while Abbe numbers were about a quarter too high, and absorption near the edge was often only half the measured."}, "notes": ["Local fields would lower the index and the absorption most for light polarised perpendicular to its chains.", "The onsets share the error of HSE06's gap. In our tests on 150 semiconductors to which it gave 1 to 4 eV, HSE06 missed the measured gap by 0.3 eV on average, and was up to about 1 eV too narrow in ionic ones.", "Coordinates of k are in the reciprocal axes of the conventional cell.", "The remaining notes are on the crystal's structure and ground state.", "The gap in r²SCAN+rVV10 is typically 20 to 30% too narrow, by our tests."], "structure": {"cell": {"a": 6.751, "b": 7.431, "c": 12.684, "alpha": 77.03, "beta": 82.96, "gamma": 74.89}, "sites": [["Na", "2i", 0.2466, 0.0151, 0.4901], ["C", "2i", 0.1373, 0.8833, 0.7859], ["C", "2i", 0.1596, 0.6997, 0.9776], ["C", "2i", 0.2015, 0.7023, 0.8666], ["C", "2i", 0.2083, 0.5312, 0.0536], ["C", "2i", 0.2877, 0.3608, 0.0195], ["C", "2i", 0.2995, 0.5336, 0.8309], ["C", "2i", 0.3321, 0.3657, 0.9092], ["C", "2i", 0.3617, 0.5305, 0.7126], ["O", "2i", -0.0002, 0.0143, 0.8285], ["O", "2i", 0.0716, 0.7806, 0.4929], ["O", "2i", 0.0865, 0.6584, 0.3032], ["O", "2i", 0.2047, 0.9056, 0.6914], ["O", "2i", 0.2426, 0.4878, 0.659], ["O", "2i", 0.2822, 0.1529, 0.2977], ["O", "2i", 0.355, 0.046, 0.9285], ["O", "2i", 0.4382, 0.2182, 0.5246], ["O", "2i", 0.4691, 0.8196, 0.2066], ["O", "2i", 0.4687, 0.4322, 0.3228], ["N", "2i", 0.4116, 0.1845, 0.8751], ["H", "2i", 0.018, 0.4155, 0.6891], ["H", "2i", 0.0355, 0.863, 0.2265], ["H", "2i", 0.0802, 0.7308, 0.4271], ["H", "2i", 0.0873, 0.8318, 1.0039], ["H", "2i", 0.133, 0.6735, 0.5481], ["H", "2i", 0.1774, 0.5314, 0.1393], ["H", "2i", 0.2246, 0.5735, 0.3029], ["H", "2i", 0.3171, 0.226, 0.0765], ["H", "2i", 0.3605, 0.0493, 0.2637], ["H", "2i", 0.375, 0.2345, 0.2952], ["H", "2i", 0.3835, 0.2951, 0.579], ["H", "2i", 0.4494, 0.3118, 0.4575]], "relaxed_in": "r²SCAN+rVV10", "starting_structure": "a measured one from the Crystallography Open Database"}, "values": {"refractive_index_at_long_wavelengths": 1.67, "electronic_permittivity": 2.8, "refractive_index_at_589_nm": 1.71, "refractive_index_at_589_nm_by_polarisation": {"at 18° from a": 1.53, "perpendicular to the ac plane": 1.79, "at 25° from c": 1.81}, "birefringence_at_long_wavelengths": 0.242, "birefringence_at_589_nm": 0.275, "abbe_number": 21, "onset_of_direct_absorption_at_1_per_μm_eV": 3.84, "onset_above_band_gap_eV": 0.08, "onset_of_direct_absorption_at_10_per_μm_eV": 4.0, "direct_absorption_at_589_nm_per_μm": 0, "efficiency_of_an_ideal_solar_cell_0.5_μm_thick_by_direct_absorption_percent": 0.2}, "ground_state": {"method": "r²SCAN+rVV10", "program": "dft", "energy_above_hull_meV_per_atom": 221, "magnetic_order": "none"}, "notes_on_the_results": {"notes": ["Every transition is moved up by 1.03 eV, which makes the least direct gap 3.84 eV, as in HSE06. The band gap in HSE06 is 3.75 eV, and without phonons nothing is absorbed between the two.", "The transition across r²SCAN+rVV10's least direct gap, at a point near k = (0.26, −0.19, 0.44), is weak: its Kane energy 2|p|²/m is 0.11 eV, as a mean over polarisations. The first transition at that point whose mean Kane energy is 1 eV or more lies 1.73 eV higher.", "Some polarisation reaches 1 per μm at 3.84 eV, and at 4.19 eV all of them do, a spread of 0.35 eV. The first polarisation lies at 30° from b and the last at 18° from a, 86° apart.", "Up to 11 eV, the mean ε₂, smoothed by 0.1 eV, has 6 peaks, of which the lowest in energy and the most prominent are 1.4 at 4.2 eV, 2.5 at 5.5 eV, 3.6 at 6.3 eV and 1.8 at 7.9 eV.", "The remaining notes are on the crystal's structure and ground state.", "Its volume ends 5% smaller than in the measured structure from which it began. The calculation leaves out thermal and zero-point expansion."]}, "run_times": {"this_property": ["HSE06 single point with band energies (64 atoms, 18 k-points, bands at 7 k-points): 34 s on 32 vCPUs (AMD EPYC).", "r²SCAN+rVV10 single point with independent-particle optics (64 atoms, 32 k-points, 8-point k-mesh for the optics, 267 bands, k·p interpolation between the k-points): 43 s on 16 vCPUs (AMD EPYC).", "r²SCAN+rVV10 single point with independent-particle optics (64 atoms, 32 k-points, 1 k-point for the optics, 88 empty bands): 43 s on 16 vCPUs (AMD EPYC).", "Together these used 41 vCPU-minutes."]}}